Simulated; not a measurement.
{"formula": "Rb3Ti2Cl9", "space_group": "Cmc2_1", "property": "surface energy and band edges", "of": {"face": "(0 2 1)", "terminations": ["Rb2Cl6, with Ti at 0.40 Å beneath it as cut", "Rb, with Cl at 0.11 Å beneath it as cut"]}, "method": {"name": "r²SCAN+U+rVV10 (U = 1.4 eV on Ti) on a slab", "program": "dft", "known_error": "Magnets with a gap are untested, and on ten faces of other crystals ionisation energies were on average 0.8 eV too low in r²SCAN and 0.4 eV off in HSE06, and up to 1.7 and 1.1 too low. No slab in those tests had a U."}, "notes": ["The slab was started in the crystal's magnetic order, and no other was tried at the face.", "The band edges are the crystal's own, and leave out the face's states in the gap, which either side may hold.", "The moments are sizes, for each element's outermost atoms, however deep those lie. Each is within a sphere whose radius is about 0.4 of its atom's shortest bond, so a change in that bond at the face changes the value by that alone.", "The cut breaks 16.9 Rb–Cl (3.50 to 3.85 Å) and 0.8 Ti–Cl (2.37 Å) bonds per nm², for the two new faces together.", "The slab's two sides differ, so its energy and stress are their means, and any pair of numbers is in the order of the terminations.", "The slab is bare and stoichiometric. A learned potential (PET-OMat) chose its cut and starting positions, from which r²SCAN+U+rVV10 relaxed it, with its middle held. A reconstruction may have been missed.", "The remaining notes are on the crystal's structure and ground state.", "In our tests on five chlorides and bromides, the gap in r²SCAN with a U was up to 1.5 eV too narrow.", "r²SCAN+U+rVV10 can choose the wrong magnetic order, or give one to a crystal that really has none.", "A U can give moments to a compound with one d electron that really has none, as it does the metal SrVO₃, and VO₂, whose ions really pair.", "With a U, an order of the d orbitals can distort a crystal far more than it really does."], "caution": "Some of these results are doubtful; see the notes after them.", "structure": {"cell": {"a": 6.972, "b": 12.233, "c": 17.652}, "sites": [["Rb", "4a", 0, 0.0071, 0], ["Rb", "4a", 0, 0.3246, 0.3247], ["Rb", "4a", 0, 0.3365, 0.6774], ["Ti", "4a", 0, 0.3373, 0.0951], ["Ti", "4a", 0, 0.3428, 0.9085], ["Cl", "4a", 0, 0.1707, 0.1634], ["Cl", "4a", 0, 0.1785, 0.838], ["Cl", "4a", 0, 0.4986, 0.0048], ["Cl", "8b", 0.2375, 0.2592, 0.0004], ["Cl", "8b", 0.245, 0.4253, 0.8386], ["Cl", "8b", 0.2481, 0.0867, 0.6632]], "relaxed_in": "r²SCAN+U+rVV10 (U = 1.4 eV on Ti)", "starting_structure": "a calculated one from the Materials Cloud three-dimensional crystals database, as copied in the data set Massive Atomic Diversity", "slab": {"atoms": 84, "thickness_A": 17.3, "surface_cell": {"a": 6.97, "b": 19.0, "gamma": 100.6}}}, "values": {"mean_surface_energy_J_per_m2": 0.25, "ionisation_energy_eV": [5.21, 5.14], "electron_affinity_eV": [3.7, 3.63], "empty_surface_states_below_conduction_bottom_eV": 0.14, "mean_tensile_surface_stress_averaged_over_directions_N_per_m": 0.1, "outer_atoms_move_out_from_slab_middle_A": [{"Rb": -0.2, "Cl": 0.0}, {"Rb": -0.35}], "moment_within_spheres_of_topmost_atoms_μB": [{"Ti": 0.78}, {"Ti": 0.82}], "their_moment_within_spheres_in_the_crystal_μB": [{"Ti": 0.79}, {"Ti": 0.81}]}, "ground_state": {"method": "r²SCAN+U+rVV10", "program": "dft", "energy_above_hull_meV_per_atom": 0, "magnetic_order": "ferromagnetic", "kind_of_order_is_decided_in_this_method": false}, "notes_on_the_results": {"notes": ["A calculation of the band edges in HSE06 failed.", "In the slab's middle, the orbitals that have a U started from the crystal's own filling. Near its faces they went on from a thinner slab's, which had started from that too. The free atoms were slightly shaken. Some or all of the outer Ti ions ended in another filling than the crystal's. The outer ions' other fillings weren't searched, and one may lie lower.", "Another cut of this face gives 0.24 J/m², as the mean of its two sides.", "The remaining notes are on the crystal's structure and ground state.", "The crystal's relaxation began in space group P6_3/mmc with 28 atoms in the primitive cell, and didn't keep that symmetry.", "The magnetic order is undecided, since the lowest states are too close to rank with confidence.", "The gap depends on the order: in r²SCAN+U+rVV10 and on the same k-points, another state, with opposed spins and no net moment, has a gap that is 0.05 eV wider."]}, "run_times": {"this_property": ["The learned potential PET-OMat, first guess at the structure, which DFT may not use (28 atoms): 8 s on 4 vCPUs (AMD EPYC).", "The learned potential PET-OMat, screening and relaxations of candidate slabs, 5 runs: from 69 s (at most 96 atoms, 1 face) to 5.3 min (at most 200 atoms, 2 faces) on 16 vCPUs (AMD EPYC), summing to 15 min.", "r²SCAN+U+rVV10 relaxation in a fixed cell, 10 runs (spin-polarised): from 89 s (28 atoms, 24 k-points, 5 steps) to 11 min (56 atoms, 3 k-points, cell with vacuum, 13 steps) on 16 vCPUs (AMD EPYC), summing to 68 min.", "r²SCAN+U+rVV10 single point, 17 runs (spin-polarised): from 21 s (28 atoms, 18 k-points) to 5.5 min (84 atoms, 9 k-points, cell with vacuum) on 16 vCPUs (AMD EPYC), summing to 31 min.", "r²SCAN+U+rVV10 single point with band energies, 3 runs (spin-polarised): from 16 s (28 atoms, 12 k-points, bands at 1 k-point) to 5.5 min (84 atoms, 10 k-points, bands at 11 k-points, cell with vacuum) on 16 vCPUs (AMD EPYC), summing to 9.8 min.", "HSE06 single point (28 atoms, 12 k-points, spin-polarised): 69 s on 32 vCPUs (AMD EPYC).", "HSE06 single point, with its SCF unconverged, 4 runs (56 atoms, spin-polarised, cell with vacuum): from 6.9 min (2 k-points) to 13 min (3 k-points) on 32 vCPUs (AMD EPYC), summing to 39 min.", "Together these used 54 vCPU-hours.", "These runs were for 5 cuts of its faces together."]}}